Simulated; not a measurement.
{"formula": "CaCrF6", "space_group": "R-3", "property": "magnetic ordering temperature, exchange couplings and magnons", "method": {"name": "r²SCAN+U (U = 1 eV on Cr) fit to collinear orders' energies, with a classical Monte Carlo", "program": "The DFT code and UppASD 6.0.2", "known_error": "On oxides and fluorides with a U it was mostly too low, and came within a quarter of the measured ordering temperature for 7 of 9 in our first test but only 1 of 11 in a second, where it gave 0.1 to 2 times the measured one, and it was far too high for a ferromagnetic iodide."}, "notes": ["These values belong to the calculated collinear order, which may well not be the real one, and another order would have others.", "The couplings are from the energies of collinear orders, with the relaxed crystal held. 18 runs were made, in cells of up to 32 atoms. The k-meshes have 24 to 49 points.", "The Curie–Weiss temperature is much rougher than an ordering temperature, and can have the wrong sign where couplings compete.", "A coupling's neighbours are the number of such pairs that an atom of its first site has, on average.", "With the same couplings, quantum spins S would have mean-field and Curie–Weiss temperatures (S + 1)/S times as large as these classical ones.", "With a U the couplings and magnons may still be too strong. Classical spins order too low, which can hide that in the temperature.", "The remaining notes are on the crystal's structure and ground state.", "In our tests on five chlorides and bromides, the gap in r²SCAN with a U was up to 1.5 eV too narrow. We have tested no fluoride, whose gap may be several eV too narrow.", "r²SCAN+U can choose the wrong magnetic order, or give one to a crystal that really has none."], "caution": "The crystal's structure or ground state is in some doubt; see the notes after the results.", "values": {"curie_temperature_K": 2.5, "mean_field_temperature_K": 3.2, "curie_weiss_temperature_K": 3.2, "model_keeps_the_order": true, "magnon_bandwidth_meV": 1.1, "spin_wave_stiffness_meV_Å2": 4.0, "exchange_stiffness_pJ_per_m": 0.03, "mean_spins_with_what_they_induce_μB": {"Cr": 2.0}, "chief_couplings": [{"pair": "Cr–Cr", "distance_Å": 5.27, "neighbours": 6, "J_meV": 0.06}, {"pair": "Cr–Cr", "distance_Å": 5.64, "neighbours": 6, "J_meV": 0.08}, {"pair": "Cr–Cr", "distance_Å": 7.72, "neighbours": 6, "J_meV": 0.0}, {"pair": "Cr–Cr", "distance_Å": 9.13, "neighbours": 6, "J_meV": 0.0}]}, "structure": {"cell": {"a": 5.271, "c": 14.246}, "sites": [["Ca", "3a", 0, 0, 0], ["Cr", "3b", 0, 0, 0.5], ["F", "18f", -0.0187, 0.2721, 0.4255]], "relaxed_in": "r²SCAN+U (U = 1 eV on Cr)", "starting_structure": "a measured one from the Crystallography Open Database"}, "ground_state": {"method": "r²SCAN+U", "program": "dft", "energy_above_hull_meV_per_atom": 0, "magnetic_order": "ferromagnetic", "kind_of_order_is_decided_in_this_method": false}, "notes_on_the_results": {"notes": ["They are fitted to E = −Σ J e·e over pairs of unit vectors, so a positive J favours parallel spins. There are 6 couplings, out to 9.3 Å, which take in those of longer bonds. Of the couplings, 2 are too small to tell from none, and taken as none. The fit misses the energies by 0.00 meV per spin, where those energies span 0.55 meV per spin.", "All of one atom's couplings add up to: Cr +0.82 meV.", "In the model this order is stable against every small turn, so no spiral, canting or other order lies lower.", "The magnons are from linear spin-wave theory without anisotropy. Their stiffness is the geometric mean of three principal values that run from 3.4 to 5.4 meV Å².", "The remaining notes are on the crystal's structure and ground state.", "The magnetic order is undecided, since the lowest states are too close to rank with confidence.", "The gap depends on the order: in r²SCAN+U and on the same k-points, another state, with opposed spins and no net moment, has a gap that is 0.10 eV wider."]}, "run_times": {"this_property": ["r²SCAN+U single point, 2 runs (16 atoms, 49 k-points, spin-polarised): 29 to 32 s each on 4 vCPUs (Intel Xeon).", "r²SCAN+U single point, 16 runs (spin-polarised): from 6 s (16 atoms, 48 k-points) to 60 s (32 atoms, 24 k-points) on 16 vCPUs, summing to 8.4 min.", "UppASD, classical Heisenberg Monte Carlo temperature scan with the model's ground state and spin waves (1 spin and 12 couplings per cell, supercells of some thousands of spins): 28 s on 16 vCPUs (AMD EPYC).", "Together these used 2.4 vCPU-hours."]}}